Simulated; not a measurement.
{"material": "amorphous Ni₆₁Si₃₃Ta₆", "nominal_atomic_percent": {"Ni": 61.0, "Si": 33.0, "Ta": 6.0}, "how_its_cells_were_made": "The learned potential PET-MAD-S 1.6 cooled 6 melts of about 100 atoms (starting temperature 1700 to 1900 K) at 18 to 20 K/ps, with its pressure corrected to DFT's, to 45% of their starting temperature, and then to 300 K in a few ps. VASP, in r²SCAN at one k-point, without spin, then relaxed each glass's atoms and volume at 0 K. So fast a quench leaves more disorder than a real glass has, and the composition may really crystallise or unmix.", "cell": "Number 1 of 6. One cell's values scatter about the glass's.", "atoms_in_the_cell": {"Ni": 61, "Si": 33, "Ta": 6}, "structure": {"method": "A learned potential's quench, relaxed in r²SCAN by VASP.", "cubic_cell_side_angstrom": 10.446, "positions_angstrom": {"Ni": [[1.83, 6.28, 1.52], [9.08, 10.31, 3.14], [10.33, 4.78, 7.74], [1.22, 7.27, 3.69], [6.61, 1.49, 8.26], [3.41, 8.03, 2.51], [9.29, 7.87, 3.79], [0.07, 6.25, 5.78], [4.84, 5.36, 9.37], [7.47, 1.47, 3.98], [9.82, 2.4, 0.95], [5.2, 1.35, 2.89], [6.61, 3.58, 9.87], [2.97, 4.22, 0.46], [5.26, 9.31, 0.97], [5.89, 1.28, 0.3], [2.82, 8.89, 4.58], [1.12, 10.17, 10.33], [5.7, 5.17, 3.1], [9.91, 1.14, 9.27], [2.88, 2.6, 6.83], [7.98, 4.32, 3.97], [4.43, 6.45, 1.06], [1.8, 1.98, 0.24], [2.35, 9.11, 8.5], [7.46, 7.19, 6.37], [7.96, 5.99, 1.99], [4.62, 0.05, 5.19], [2.25, 4.47, 8.46], [8.71, 6.99, 10.26], [5.2, 2.42, 6.27], [7.57, 5.57, 8.54], [3.62, 0.28, 10.1], [3.27, 6.79, 7.55], [9.94, 3.78, 5.32], [8.11, 9.67, 7.42], [3.73, 4.5, 4.96], [0.78, 8.94, 1.95], [7.65, 2.85, 6.0], [0.6, 1.03, 2.49], [8.15, 8.57, 1.67], [1.29, 8.2, 6.42], [9.95, 0.95, 5.14], [0.78, 7.76, 10.11], [8.61, 3.21, 8.35], [1.45, 2.43, 4.46], [10.01, 4.54, 1.93], [1.47, 4.8, 3.78], [6.98, 8.0, 8.79], [0.49, 2.34, 7.19], [0.45, 5.36, 10.12], [3.75, 3.5, 2.76], [6.29, 5.06, 5.67], [6.05, 7.58, 2.58], [4.18, 0.53, 7.62], [5.81, 9.03, 6.91], [0.11, 10.16, 7.44], [4.53, 7.96, 9.4], [4.33, 4.67, 7.16], [7.69, 10.01, 10.15], [9.39, 7.24, 7.89]], "Si": [[5.23, 4.36, 0.98], [7.02, 0.12, 2.03], [8.66, 4.63, 10.44], [3.92, 2.05, 1.07], [1.56, 4.24, 6.15], [0.62, 9.53, 4.12], [9.51, 2.49, 3.43], [9.63, 10.43, 0.95], [5.87, 3.22, 4.24], [5.61, 6.63, 7.57], [2.77, 6.34, 9.84], [6.36, 3.84, 7.68], [9.8, 5.67, 3.78], [8.9, 1.31, 7.16], [5.63, 9.98, 9.12], [7.34, 6.56, 4.15], [1.46, 3.21, 2.13], [9.55, 9.07, 9.27], [0.43, 3.25, 9.38], [6.65, 0.67, 6.14], [3.62, 8.87, 6.71], [9.49, 8.57, 6.0], [3.45, 5.84, 3.09], [6.49, 7.28, 0.39], [2.48, 6.49, 5.38], [1.95, 1.01, 8.54], [10.09, 6.95, 1.6], [5.01, 9.42, 3.28], [3.66, 2.07, 4.61], [8.48, 5.08, 6.49], [2.79, 8.72, 0.48], [1.08, 6.64, 8.1], [7.99, 1.84, 10.16]], "Ta": [[7.25, 9.22, 4.56], [4.95, 7.28, 5.02], [2.84, 0.23, 2.68], [4.2, 2.78, 9.0], [2.0, 0.41, 5.93], [7.35, 3.1, 1.91]]}}, "density": {"method": "The volume that VASP's r²SCAN gave after the learned potential's quench.", "known_error": "Against 31 measured amorphous metals it was 3% high on average, and its root-mean-square error in a change was 9%.", "g_per_cm3": 8.15}, "resistivity": {"method": "Calculated by the Kubo–Greenwood formula, in r²SCAN without spin, by our plane-wave PAW DFT code, at 500 eV on a shifted 3×3×3 mesh. The formula's delta function is broadened to a half-width of 0.1 eV at 1/e of its height. The conductivity is averaged over the axes. The structure is VASP's relaxed one, with no thermal motion, so the temperature enters only by the Fermi function. Spin–orbit coupling, localisation beyond the cell, and a real sample's impurities, voids and surfaces are left out.", "known_error": "It narrowly missed our bar on 93 measured amorphous metals with under 40% of Mn, Fe and Co. It was about 10% low on average, and the root-mean-square error of the logarithm was 26% (32% among films), against 53% for one constant. By a split made afterwards, the 71 that are based on transition metals give 21% against 28%, with 83% of clearly different pairs in the right order, where our bar is 85%. All ten that measure over 300 µΩ cm came out at 0.4 to 0.7 of that. Only one of the 93 held nitrogen, and none was a boride or phosphide of an early transition metal.", "at_300_k_microohm_cm": 188.0, "at_other_broadenings_microohm_cm": {"0.05 eV": 208.0, "0.2 eV": 167.0, "0.4 eV": 164.0}, "notes_on_the_results": {"cautions": ["Among the checked alloys that were calculated at 100 to 200 µΩ cm, one constant did as well as this method (22%), so a small difference from another such alloy may not be real."]}}, "density_of_states": {"method": "Our sums over the same levels, in r²SCAN without spin, by our plane-wave PAW DFT code, each broadened by exp(−x²/s²) with s = 0.15 eV, and counting both spins.", "known_error": "It wasn't checked against measurements. A measured Sommerfeld coefficient is larger than the bare one, by the electrons' coupling to vibrations and spins.", "at_the_fermi_level_per_ev_and_atom": 0.49}, "run_times": ["r²SCAN ground state and Kubo–Greenwood sums in our DFT code (100 atoms): 158 s on 16 vCPUs (AMD EPYC)."]}